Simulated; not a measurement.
{"formula": "Nd2Cu(SO4)2(TeO3)2", "space_group": "P-1", "property": "altermagnetism and spin splitting", "method": {"name": "r²SCAN+U (U = 3 eV on Cu)", "program": "our DFT code", "known_error": "Its classing of a given order agreed with a second analysis for all 137 antiferromagnets in our tests, so it is as sure as the calculated order and structure."}, "notes": ["The class leaves out the moments of the 4f electrons that are held in the core, and so holds only while those have no order of their own.", "The values leave out spin–orbit coupling.", "The remaining notes are on the crystal's structure and ground state.", "Nd is calculated as trivalent, with its 4f electrons held in the core, so their moment and levels are left out. Its PAW file is pslibrary's, regenerated with an added f projector that was set by agreement with VASP.", "VASP's runs for spin–orbit coupling didn't start from the ground state's filling of the orbitals, and with a U they may have ended in others.", "In our tests on ten oxides and oxychlorides of divalent Cu, the gap in r²SCAN with a U missed measured ones by 0.4 eV on average, and was from 1.0 too narrow to 0.4 too wide.", "The ground state's values with spin–orbit coupling are our DFT code's without it, plus the changes that VASP finds in r²SCAN+U, since our DFT code can't add it with our PAW files that hold 4f electrons in the core.", "r²SCAN+U can choose the wrong magnetic order, or give one to a crystal that really has none."], "structure": {"cell": {"a": 5.239, "b": 8.024, "c": 8.321, "alpha": 62.16, "beta": 74.17, "gamma": 85.62}, "sites": [["Nd", "2i", 0.0698, 0.2491, 0.5192], ["Cu", "1a", 0, 0, 0], ["Te", "2i", 0.4905, 0.7335, 0.1474], ["S", "2i", 0.2516, 0.7452, 0.7563], ["O", "2i", 0.1326, 0.7489, 0.9349], ["O", "2i", 0.1455, 0.5843, 0.7483], ["O", "2i", 0.1804, 0.9166, 0.597], ["O", "2i", 0.2543, 0.9278, 0.1506], ["O", "2i", 0.2644, 0.5643, 0.3819], ["O", "2i", 0.2719, 0.1848, 0.7657], ["O", "2i", 0.4573, 0.2602, 0.277]], "relaxed_in": "r²SCAN+U (U = 3 eV on Cu)", "starting_structure": "a measured one from the Crystallography Open Database"}, "values": {"is_altermagnet_without_4f_moments": false, "largest_spin_moment_within_a_sphere_without_4f_moments_μB": 0.72}, "ground_state": {"method": "r²SCAN+U", "program": "our DFT code", "energy_above_hull_meV_per_atom": 0, "magnetic_order_without_4f_moments": "antiferromagnetic"}, "notes_on_the_results": {"notes": ["In the calculated order, spins are opposed in all of the Cu–Cu pairs at 5.24 Å. The real crystal's pattern can be another.", "It isn't an altermagnet, since a translation takes one spin's atoms to the other's, which makes the two spins' bands the same at every k-point. None of the orders that were searched is one."]}}